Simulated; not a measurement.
{"material": "amorphous Ge₃₈Se₅₇S₅", "family": "selector and phase-change alloys", "design": {"base": "Se", "second": "Ge", "second_percent": 38, "third": "S", "third_percent": 5, "fourth": null, "fourth_percent": 0}, "nominal_atomic_percent": {"Ge": 38.0, "S": 5.0, "Se": 57.0}, "method": "One cell of this glass, which learned potentials quenched from the melt and DFT then relaxed. One cell's values scatter about the glass's. The melts were cooled under a load, which was chosen to bring six trial glasses near their measured densities. So fast a quench leaves more disorder than a real glass has, and the composition may really crystallise or unmix. VASP then calculated the cells in r²SCAN+rVV10 at one k-point, without spin. A cell counts as relaxed if no force is over 0.15 eV/Å. A learned potential proposes how the ions follow a strain or a field, and directions in which it slides are pinned. That can leave one cell's modulus a fifth too high. The moduli are Voigt's averages, an upper bound. Neighbours are counted within 0.4 Å of the sum of their covalent radii but not across four-membered rings, and their means are over the atoms. The mean bond length averages each kind of bond's median. The formation energy is from the elements' crystals and molecules, whose runs had their own cutoff and k-meshes, with no correction. The electrons' responses are plain r²SCAN's. The spectrum is of independent electrons on a finer mesh, with the empty bands raised by HSE06's shift. Tauc's line is fitted where α is 100,000 to 400,000 per cm. The index is at 1550 nm, from that spectrum alone. The index leaves out the defects' absorption, below the Tauc gap or under 0.25 eV in r²SCAN. A nearly gapless cell's index can be a fifth from the others'.", "check_against_measurements": {"summary": "Against measurements on chalcogenide films and glasses, this method's mean error, and its root-mean-square error in a change, were: density 3% low and 4% (32 cases, and 1 with no value); Young's modulus 14% low and 20% (32 cases); index 7% high and 11% (18 cases); dielectric constant κ 4% high and 24% (8 cases, and 2 with no value); Tauc gap 22% low and 29% (27 cases). Over amorphous materials of all sorts, they were 1% high and 2% for 50 bond lengths, and 1% high and 13% for 53 coordination numbers. Between like materials the Tauc gap did no better than predicting no change. There were too few cases to judge dielectric constant κ. No formation energy or thermal conductivity was compared.", "properties": {"density": {"bar": "met", "least_change_taken_as_resolved": "10%"}, "Young's modulus": {"bar": "missed, with an error in a change of 20%, against a bar of 13% and 44% for predicting no change", "least_change_taken_as_resolved": "22%"}, "refractive index": {"bar": "missed, with an error in a change of 11%, against a bar of 3.5% and 22% for predicting no change", "least_change_taken_as_resolved": "13%"}, "mean bond length": {"bar": "missed, with an error in a change of 2.7% among films, against a bar of 2% and 22% for predicting no change", "least_change_taken_as_resolved": "4%"}, "mean coordination number": {"bar": "missed, with an error in a change of 13% (15% among films), against a bar of 10% and 69% for predicting no change", "least_change_taken_as_resolved": "17%"}}, "failed": {"Tauc gap, between like materials": "an error in a change of 29%, against a bar of 9% and 24% for predicting no change"}}, "atoms_in_the_cell": {"Ge": 38, "S": 5, "Se": 57}, "density_g_per_cm3": 4.106, "youngs_modulus_gpa": 18.475, "mean_coordination": 2.7, "mean_bond_length_angstrom": 2.383, "formation_energy_ev_per_atom": -0.18, "bulk_modulus_gpa": 15.292, "shear_modulus_gpa": 7.113, "failures": [], "structure_from_the_learned_potential": {"cubic_cell_side_angstrom": 14.318, "positions_angstrom": {"Ge": [[12.984, 11.423, 4.299], [8.433, 3.8, 6.543], [0.321, 3.696, 12.279], [2.199, 11.818, 11.82], [13.434, 3.557, 8.481], [6.738, 5.433, 11.144], [2.4, 1.047, 3.325], [7.22, 12.966, 11.018], [9.106, 8.082, 13.729], [5.28, 1.119, 1.834], [5.503, 7.532, 13.89], [9.903, 0.201, 12.733], [2.801, 13.514, 8.613], [8.438, 6.714, 8.757], [13.327, 0.444, 10.836], [7.45, 12.072, 7.055], [11.256, 5.059, 3.239], [3.319, 5.955, 5.152], [11.412, 2.722, 14.17], [13.066, 0.719, 3.769], [5.4, 5.24, 7.302], [4.775, 14.214, 5.396], [0.053, 6.488, 9.817], [0.587, 7.844, 6.345], [0.366, 11.801, 8.835], [0.029, 12.219, 1.167], [11.161, 10.313, 1.379], [2.969, 9.806, 14.098], [8.41, 6.677, 1.319], [1.769, 6.68, 13.339], [6.883, 13.322, 14.104], [9.334, 9.768, 7.173], [13.17, 9.674, 6.041], [0.292, 4.465, 4.091], [10.424, 3.044, 4.45], [6.896, 2.756, 13.109], [12.552, 6.547, 13.721], [10.748, 7.508, 3.636]], "S": [[1.425, 4.612, 14.031], [3.191, 9.816, 11.862], [5.689, 13.2, 1.63], [12.075, 8.372, 2.056], [6.314, 0.469, 12.43]], "Se": [[13.78, 5.763, 5.919], [5.072, 9.526, 0.826], [11.123, 8.386, 5.975], [7.177, 2.336, 1.189], [3.196, 1.444, 0.923], [5.995, 6.922, 8.978], [10.845, 1.159, 3.073], [3.921, 6.667, 12.319], [2.475, 8.184, 4.981], [12.004, 2.281, 9.927], [13.333, 4.814, 2.138], [8.092, 3.425, 4.244], [7.175, 7.966, 12.208], [12.339, 4.359, 12.403], [4.936, 1.917, 4.122], [12.166, 0.451, 13.248], [9.537, 13.318, 10.713], [9.922, 4.841, 1.26], [8.785, 6.164, 6.502], [0.949, 1.489, 12.161], [6.536, 3.219, 7.833], [0.022, 0.257, 1.771], [10.842, 11.671, 3.276], [9.005, 5.074, 10.295], [14.317, 7.611, 11.98], [1.51, 8.222, 0.795], [3.205, 12.997, 4.215], [10.539, 2.712, 6.821], [2.281, 12.169, 14.31], [14.065, 2.389, 5.178], [8.452, 7.977, 3.297], [5.674, 6.123, 5.112], [6.149, 12.073, 9.073], [12.687, 11.232, 14.105], [4.128, 0.807, 7.543], [2.539, 11.195, 8.071], [6.222, 5.774, 0.971], [9.802, 12.076, 7.381], [3.068, 4.84, 7.25], [3.422, 13.62, 10.942], [0.515, 14.146, 8.373], [9.432, 8.788, 9.32], [9.121, 13.614, 0.438], [2.52, 4.646, 3.342], [10.917, 7.727, 12.309], [14.299, 11.487, 11.165], [12.324, 5.849, 8.987], [0.578, 10.861, 2.995], [1.27, 4.449, 10.195], [7.116, 13.757, 5.463], [6.527, 11.442, 12.697], [1.395, 8.019, 8.596], [9.132, 10.338, 0.147], [9.356, 2.515, 12.519], [13.212, 13.431, 5.498], [7.179, 9.837, 6.196], [12.75, 10.619, 8.171]]}}, "structure_relaxed_by_dft": {"cubic_cell_side_angstrom": 14.425, "positions_angstrom": {"Ge": [[13.367, 11.56, 3.953], [8.55, 4.195, 6.573], [0.255, 3.593, 12.294], [2.213, 11.654, 11.729], [13.297, 3.562, 8.588], [6.82, 5.496, 11.102], [2.242, 1.313, 3.273], [7.168, 13.019, 11.284], [9.21, 8.015, 13.766], [5.288, 1.141, 2.028], [5.592, 7.35, 13.944], [9.878, 0.089, 13.061], [2.71, 13.69, 8.663], [8.602, 7.051, 8.926], [13.401, 0.26, 10.908], [7.424, 12.272, 7.385], [11.486, 5.162, 3.264], [3.347, 6.145, 5.335], [11.611, 2.559, 14.383], [13.258, 0.898, 3.843], [5.499, 5.476, 7.423], [4.618, 0.037, 5.505], [14.393, 6.481, 9.884], [0.481, 7.992, 6.346], [0.311, 11.864, 8.651], [14.249, 12.357, 0.559], [11.444, 10.233, 1.033], [3.03, 9.68, 14.016], [8.604, 6.601, 1.259], [1.79, 6.547, 13.39], [6.799, 13.333, 14.391], [9.782, 10.277, 7.556], [13.27, 9.816, 5.762], [0.321, 4.507, 4.33], [10.582, 3.231, 4.507], [6.958, 2.714, 13.413], [12.612, 6.302, 13.896], [11.002, 7.575, 3.574]], "S": [[1.362, 4.474, 14.054], [3.259, 9.641, 11.778], [5.565, 13.293, 1.791], [12.261, 8.312, 1.865], [6.298, 0.368, 12.693]], "Se": [[13.915, 5.822, 6.146], [5.066, 9.299, 0.77], [11.171, 8.69, 5.673], [7.28, 2.203, 1.35], [3.279, 1.578, 0.974], [6.106, 7.112, 9.123], [10.945, 1.245, 3.296], [3.983, 6.386, 12.444], [2.434, 8.324, 5.068], [11.995, 2.001, 9.904], [13.633, 4.879, 2.287], [8.273, 3.783, 4.264], [7.238, 7.969, 12.275], [12.383, 4.167, 12.444], [5.199, 1.999, 4.267], [12.183, 0.231, 13.472], [9.471, 13.445, 10.978], [10.236, 4.839, 1.202], [8.85, 6.562, 6.62], [0.885, 1.377, 12.19], [6.623, 3.417, 7.745], [0.112, 0.811, 1.927], [11.333, 11.878, 2.758], [9.059, 5.139, 10.218], [0.008, 7.509, 12.078], [1.573, 8.132, 0.699], [2.993, 13.358, 4.285], [10.606, 3.019, 6.906], [2.324, 11.989, 14.145], [14.086, 2.486, 5.455], [8.658, 7.87, 3.237], [5.715, 6.403, 5.25], [6.033, 12.256, 9.364], [12.965, 10.564, 13.742], [4.031, 0.937, 7.698], [2.542, 11.442, 7.861], [6.435, 5.631, 0.928], [9.656, 12.735, 7.866], [3.165, 5.132, 7.488], [3.311, 13.598, 10.998], [0.401, 14.294, 8.477], [9.389, 9.054, 9.776], [9.055, 13.583, 0.638], [2.597, 4.644, 3.664], [10.959, 7.363, 12.396], [0.013, 11.337, 10.982], [12.272, 5.889, 9.21], [0.75, 11.118, 2.568], [1.176, 4.399, 10.206], [6.906, 13.845, 5.702], [6.444, 11.474, 12.943], [1.154, 8.152, 8.66], [9.249, 10.262, 0.091], [9.445, 2.456, 12.841], [13.3, 13.472, 5.355], [7.502, 10.063, 6.571], [12.72, 10.837, 7.867]]}}, "run_times": ["melt and quench on a learned NEP in LAMMPS, and an anneal on PET-MAD-S 1.6, 6 runs (100 atoms): 1,084 to 1,241 s each on 4 vCPUs (AMD EPYC).", "r²SCAN+rVV10 relaxation in VASP, 6 runs (100 atoms): 695 to 1,880 s each on 16 vCPUs (AMD EPYC, Intel Xeon).", "r²SCAN response to a field in VASP, 4 runs (100 atoms): 1,166 to 2,635 s each on 16 vCPUs (AMD EPYC, Intel Xeon).", "r²SCAN+rVV10 force constants in VASP, 4 runs (100 atoms): 455 to 734 s each on 16 vCPUs (AMD EPYC, Intel Xeon).", "r²SCAN+rVV10 elastic constants in VASP, 6 runs (100 atoms): 869 to 1,603 s each on 16 vCPUs (AMD EPYC, Intel Xeon).", "HSE06 levels in VASP, 4 runs (100 atoms): 156 to 237 s each on 16 vCPUs (AMD EPYC, Intel Xeon).", "r²SCAN optical spectrum in VASP, 4 runs (100 atoms): 372 to 556 s each on 16 vCPUs (AMD EPYC, Intel Xeon)."]}